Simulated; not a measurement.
{"fragment": "MoF5", "formula": "MoF5", "covered_by": "N(CH3)2*, 4 in the cell, or 3.0 a nm²", "face": "Mo₃Si(110)", "about": "Part of a network of reactions for the thermal atomic layer deposition of Mo3Si on itself. The slab was cut from the crystal at rev-vdW-DF2's lattice (a = 4.891 Å), and is 6.7 Å thick, with its lowest 44% of atoms held and Si outermost. In rev-vdW-DF2 it had the lowest surface energy of 15 endings of 5 low-index faces that aren't polar, each in its smallest cell, at chemical potentials midway between those of the film's equilibria with its two neighbouring solids. In rev-vdW-DF2's tests of this slab with Cl, CO and an adatom, a finer k-mesh than the energies' moved an energy of adsorption by up to 0.008 eV (0.5%), a wider cell (where the site was the same) by 0.005 eV (0.3%), and more held layers by 0.05 eV (3.1%), where the percentages are of those energies' mean size.", "method": "Plane-wave PAW DFT in our DFT code. rev-vdW-DF2 made the structures and vibrations, from starts that learned potentials proposed, and r²SCAN+rVV10, optB88-vdW and RPBE are single points on those structures. optB88-vdW is close kin to rev-vdW-DF2, so their agreement shows little. RPBE has no dispersion, so it binds large fragments too weakly, to the slab and to each other. A star marks what is adsorbed. Energies are electronic, with no zero-point energy unless they say so. PET-MAD ran with D3 dispersion. The slab is Mo48Si24, with its lowest 32 atoms held, in a cell of 1.35 nm² by 25 Å, with a dipole correction. Its k-mesh is 2×2 shifted for structures and 3×3 shifted for energies, which are extrapolated from a Gaussian smearing of 0.2 eV. Each energy had a search for lower electronic states. rev-vdW-DF2's also tested for a magnet, and the other methods have spin only where it found one. In a bond or a structure the slab's atoms are marked (s) and the layer's (l), and z is from the slab's highest atom under the layer alone. Atoms count as bonded within 1.22 times the sum of their covalent radii plus 0.1 Å, and hollows of different stacking aren't told apart. Wavenumbers are with the slab held still, so by the reduced mass the stretch of a bond to one of its atoms is too low, by up to about half where that atom is much the lighter. The layer is held still too, so the stretch of a heavy atom's bond to one of its light atoms can be several times too low. The layer's copies are spectators, and whatever the equation names is added to them. Every structure has that same count, which stay whole on the slab but are arranged anew, and its energy is taken against the layer alone, as its own search arranged it, which needn't be the lowest way. What is added can squeeze the spectators into the rest of a small cell, which can cost more than on a wide face at this coverage. Only a metal atom that is added, bare or in a complex, may bond to spectators, and not if one of its ligands is their like. Any other bond to one counts as another species, and so as another step. Whether such a layer would form, or last at a process's temperature, isn't tested here.", "the_layer_alone_in_rev-vdW-DF2": {"copies_by_their_bonds": {"N to 1 Mo and 1 Si": 4}}, "known_errors": ["Against 9 binding energies of H, O and small molecules on Ru, Rh and Ir, derived from measurements, the mean absolute error was 0.33 eV (29% of the mean size) in rev-vdW-DF2, 0.49 (43%) in r²SCAN+rVV10, 0.33 (29%) in optB88-vdW and 0.29 (25%) in RPBE. In rev-vdW-DF2, all of them were too strong. RPBE's error is mostly that of NH₃ and two alkanes, which it binds too weakly or not at all. In rev-vdW-DF2, 7 differences between them of over 0.2 eV (0.61 on average) were 25% off, and 100% had the right sign. So rev-vdW-DF2 missed our pass mark (0.2 eV and 25%, with differences under 50% off and 85% right in sign). Trends between faces are barely tested. No measured case had a halogen, a precursor or a large ligand, or was on Mo or a compound.", "In all 26 whole reactions that were checked against tabulated enthalpies (of metal halides, carbonyls and RuO₄), all four methods put the way from the gaseous precursor to the film too far uphill, by a mean 1.6 to 1.9 eV a molecule (47% to 57% of the mean size). Their spread doesn't show this error, and how it's shared among the steps is unknown.", "That check is of clean faces. Among spectators only two values were checked, water's binding among O on Ru and CO's barrier to burning among O on Rh (with 0.44 of a layer, against the measured 0.5), and the mean absolute error was 0.18 eV (20% of the mean size) in rev-vdW-DF2, 0.33 (37%) in r²SCAN+rVV10, 0.18 (21%) in optB88-vdW and 0.27 (30%) in RPBE. These are too few for a pass.", "A lower arrangement may exist. A fragment that is no step's reactant has seldom had such a start.", "Of 161 random states and tops on covered faces, a search twice as long from another seed found one lower by over 0.1 eV for 29 (18%), by 1.12 eV at most, and only a higher one for 25. It found one for 1 of the 2 that had none.", "In 14 random cases with no spin in the narrower cells, VASP's r²SCAN+rVV10 gave the saddles' heights over their two ends within 0.008 eV of this program's on average (1.0% of their mean size), and 0.04 eV at worst."], "search": "The learned potential PET-MAD relaxed 56 starts, and then 32 changes to the lowest. The starts brought the free molecule down onto the layer or into a hole in it, or took its poses from the clean face, so a lower form may lie behind a barrier. Some were set aside, as it broke up (1 start). Another learned potential relaxed the lowest again. DFT relaxed 3 of the proposed structures.", "reaction": "MoF5(g) → MoF5*", "its_energy_eV": {"covered": {"rev-vdW-DF2": -2.53, "r²SCAN+rVV10": -2.92, "optB88-vdW": -2.7, "RPBE": -0.87, "range": "2.05 eV, 91% of their mean size (0.39 eV without RPBE)", "signs": "agree"}, "clean": {"rev-vdW-DF2": -2.89, "r²SCAN+rVV10": -3.13, "optB88-vdW": -2.91, "RPBE": -1.48}}, "rise_from_the_clean_face_eV": {"rev-vdW-DF2": 0.36, "r²SCAN+rVV10": 0.2, "optB88-vdW": 0.21, "RPBE": 0.61, "range": "0.41 eV, 119% of their mean size (0.16 eV without RPBE)", "signs": "agree"}, "entrance": "PET-MAD pressed the molecule through the layer onto the slab and lifted it off in several ways, and DFT relaxed only the highest point of the lowest one or two, with the height of its centre held and springs that keep its bonds from stretching far, which can raise it. A point whose layer then moved by over 0.8 Å is passed over, so the easiest way in may be lower. It lay 4.9 Å from the slab, and at -0.68 eV against the free molecule in rev-vdW-DF2. So no clear barrier over the gas was seen, but the potential may hide one further in.", "in_rev-vdW-DF2": {"bonded": "Mo to 2 Mo and 2 Si; F to 1 Si (×2); F to 1 Mo (×2)", "bonded_on_the_clean_face": "Mo to 3 Mo and 3 Si; F to 1 Mo; F to 1 Si (×3)", "bonds_to_the_slab_Å": {"Mo1–Mo(s)": [2.66, 2.67], "Mo1–Si(s)": [2.66, 2.69], "F2–Si(s)": [1.85], "F3–Mo(s)": [2.24], "F4–Mo(s)": [2.26], "F6–Si(s)": [1.82]}, "own_bonds_Å": {"Mo1–F2": 2.11, "Mo1–F3": 2.03, "Mo1–F4": 2.04, "Mo1–F5": 1.93, "Mo1–F6": 2.13}, "bader_charge_e": -1.97, "bader_charges_e": {"Mo1": 1.66, "F2": -0.8, "F3": -0.68, "F4": -0.69, "F5": -0.64, "F6": -0.81}, "work_function_eV": {"the_layer_alone": 3.42, "with_it": 4.42}, "moment_of_the_cell_μB": 0.76, "wavenumbers_cm-1": "69 92 128 144 167 171 178 185 206 249 258 272 285 414 442 450 484 571", "to_the_nearest_spectators_Å": ["F2–H(l) 2.12", "F6–H(l) 2.42", "F6–H(l) 2.53"], "structure_Å": "Mo1 0.00 0.00 1.62; F2 -2.04 -0.52 1.79; F3 0.42 -1.99 1.68; F4 -0.44 1.99 1.64; F5 -0.01 0.05 3.55; F6 2.04 0.58 1.79; Mo(s) 0.43 -1.55 -0.52; Mo(s) -0.38 1.48 -0.56; Si(s) -1.97 -0.62 -0.06; Si(s) 2.05 0.56 -0.03; H(l) -2.71 -2.50 1.45; H(l) 1.64 2.69 2.91; H(l) 4.37 0.04 2.61"}, "doubts": ["Some of these results are doubtful; see the notes after them."], "notes_on_the_results": {"doubts": ["In rev-vdW-DF2 1 of 4 starts of MoF5* on the clean face didn't stay as they were. The lowest of those became MoF4* + F*, 0.06 eV above the given state, which may be short-lived."]}, "run_times": ["a search for a fragment's layers with the learned potential PET-MAD (162 atoms): 3,865 s on 16 vCPUs (AMD EPYC).", "anneals by molecular dynamics, and relaxations with a learned potential, and not DFT (108 atoms): 82 s on one shared H100.", "relaxations with a learned potential, and not DFT, 2 runs (108 to 114 atoms): 1 to 2 s each on one shared H100.", "rev-vdW-DF2 relaxation of a slab in our DFT code, 8 runs (108 to 114 atoms): 122 to 831 s each on 16 vCPUs (AMD EPYC, Intel Xeon).", "rev-vdW-DF2 single point on a slab in our DFT code, with a search for lower electronic states, 4 runs (108 atoms): 27 to 396 s each on 16 vCPUs (AMD EPYC).", "a search for a fragment's poses with the learned potential PET-MAD (78 atoms): 1,354 s on 16 vCPUs (AMD EPYC).", "a search for a fragment's poses among spectators with the learned potential PET-MAD (114 atoms): 1,052 s on 16 vCPUs (AMD EPYC).", "r²SCAN+rVV10 single point on a slab in our DFT code, with a search for lower electronic states, 2 runs (108 atoms): 167 to 222 s each on 16 vCPUs (AMD EPYC).", "optB88-vdW single point on a slab in our DFT code, with a search for lower electronic states, 2 runs (108 atoms): 64 s each on 16 vCPUs (AMD EPYC).", "RPBE single point on a slab in our DFT code, with a search for lower electronic states, 2 runs (108 atoms): 50 to 54 s each on 16 vCPUs (AMD EPYC).", "rev-vdW-DF2 single point on a slab in our DFT code, with a search for lower electronic states, 2 runs (114 atoms): 154 to 276 s each on 32 vCPUs (AMD EPYC).", "rev-vdW-DF2 force constants of an adsorbate by finite differences in our DFT code (114 atoms): 2,116 s on 16 vCPUs (Intel Xeon).", "r²SCAN+rVV10 single point on a slab in our DFT code, with a search for lower electronic states, 2 runs (114 atoms): 290 to 328 s each on 32 vCPUs (AMD EPYC).", "optB88-vdW single point on a slab in our DFT code, with a search for lower electronic states, 2 runs (114 atoms): 174 to 410 s each on 32 vCPUs (AMD EPYC, Intel Xeon).", "RPBE single point on a slab in our DFT code, with a search for lower electronic states, 2 runs (114 atoms): 114 to 209 s each on 32 vCPUs (AMD EPYC, Intel Xeon).", "rev-vdW-DF2 relaxation with a molecule's height held in our DFT code, with the learned potential PET-MAD choosing the steps, 2 runs (114 atoms): 258 to 593 s each on 16 vCPUs (AMD EPYC, Intel Xeon)."]}